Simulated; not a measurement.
{"formula": "Ba4In2Te2Se5", "space_group": "P4/mbm", "property": "Bader charges", "method": {"name": "r²SCAN+rVV10, with Bader's analysis of the density", "program": "our DFT code", "known_error": "In our tests on over 100 crystals, our DFT code's and VASP's mean charges of an element differed by 0.01 e in the median, and by about 0.3 e at most, in perchlorates, where our DFT code's match a calculation with all the electrons."}, "notes": ["Sites are numbered by element in the order of the structure's list, and are given only where an element's atoms differ by 0.05 e or more.", "A Bader charge is not an oxidation state: in a salt it's usually smaller, and in an alloy it also counts how the atoms share the space.", "Our own script averages the atoms' charges, and gives any maximum of the density on a bond between two like atoms of a non-metal or metalloid to those atoms.", "The values leave out spin–orbit coupling.", "The remaining notes are on the crystal's structure and ground state.", "The gap in r²SCAN+rVV10 is typically 20 to 30% too narrow, by our tests.", "With spin–orbit coupling a gap in r²SCAN+rVV10 is usually too narrow, so it needn't be nearer the real one than the gap without."], "caution": "The crystal's structure or ground state is in some doubt; see the notes after the results.", "values": {"mean_charges_e": {"Ba": 1.45, "In": 0.97, "Te": -0.82, "Se": -1.22}, "charges_of_unlike_sites_e": {"Se1": -1.35, "Se2": -1.18}, "mean_basin_volumes_Å3": {"Ba": 27.6, "In": 20.8, "Te": 45.6, "Se": 35.3}}, "structure": {"cell": {"a": 8.605, "c": 11.338}, "sites": [["Ba", "4e", 0, 0, 0.2867], ["Ba", "4g", 0.155, 0.655, 0], ["In", "4f", 0, 0.5, 0.345], ["Te", "4h", 0.1815, 0.6815, 0.5], ["Se", "2a", 0, 0, 0], ["Se", "8k", 0.3408, 0.8408, 0.1977]], "relaxed_in": "r²SCAN+rVV10", "starting_structure": "a calculated one from the Materials Project"}, "ground_state": {"method": "r²SCAN+rVV10", "program": "our DFT code", "energy_above_hull_meV_per_atom": 0, "magnetic_order": "none"}, "notes_on_the_results": {"notes": ["The remaining notes are on the crystal's structure and ground state.", "The ground state's band edges weren't searched for again with spin–orbit coupling, so its gap with that may be too wide."]}, "run_times": {"this_property": ["Our DFT code, r²SCAN+rVV10 single point with Bader charges (26 atoms, 54 k-points): 24 s on 16 vCPUs (AMD EPYC)."]}}